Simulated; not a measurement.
{"formula": "Sc2Te3", "space_group": "C2/m", "property": "refractive index and optical absorption", "method": {"name": "r²SCAN+rVV10 by independent particles, moved to HSE06's gap, without excitons, local fields, phonons or spin–orbit coupling", "program": "dft", "known_error": "In our tests on 54 crystals with direct gaps over 1.2 eV, it missed the refractive index measured below the gap by 3% on average, while Abbe numbers were about a quarter too high, and absorption near the edge was often only half the measured."}, "notes": ["The remaining notes are on the crystal's structure and ground state.", "With spin–orbit coupling a gap in r²SCAN+rVV10 is usually too narrow, so it needn't be nearer the real one than the gap without."], "caution": "Some of these results are doubtful; see the notes after them.", "values": {"refractive_index_at_long_wavelengths": 3.27, "electronic_permittivity": 10.7, "refractive_index_at_589_nm": 4.41, "refractive_index_at_589_nm_by_polarisation": {"perpendicular to the ab plane": 4.16, "along a": 4.5, "along b": 4.56}, "birefringence_at_long_wavelengths": 0.075, "birefringence_at_589_nm": 0.397, "abbe_number": null, "onset_of_direct_absorption_at_1_per_μm_eV": 1.59, "onset_above_band_gap_eV": 1.03, "onset_of_direct_absorption_at_10_per_μm_eV": 1.93, "direct_absorption_at_589_nm_per_μm": 18, "efficiency_of_an_ideal_solar_cell_0.5_μm_thick_by_direct_absorption_percent": 6.5}, "structure": {"cell": {"a": 7.126, "b": 12.337, "c": 7.16, "beta": 109.52}, "sites": [["Sc", "2a", 0, 0, 0], ["Sc", "2d", 0, 0.5, 0.5], ["Sc", "4g", 0, 0.3355, 0], ["Te", "4i", 0.2483, 0, 0.7453], ["Te", "8j", 0.2491, 0.3336, 0.7496]], "relaxed_in": "r²SCAN+rVV10", "starting_structure": "a calculated one from the Alexandria database"}, "ground_state": {"method": "r²SCAN+rVV10", "program": "dft", "energy_above_hull_meV_per_atom": 0, "magnetic_order": "none"}, "notes_on_the_results": {"notes": ["Every transition is moved up by 0.48 eV, which makes the least direct gap 1.54 eV, as in HSE06. The band gap in HSE06 is 0.56 eV, and without phonons nothing is absorbed between the two.", "The transition across r²SCAN+rVV10's least direct gap, at Γ, is allowed: its Kane energy 2|p|²/m is 1.06 eV, as a mean over polarisations. That is summed over the 2 transitions within about 0.03 eV of the lowest. Another strong transition lies only 0.08 eV higher, and isn't counted.", "The polarisations' onsets lie close together: their spread, from where one reaches 1 per μm to where all do, is 0.04 eV.", "Up to 9 eV, the mean ε₂, smoothed, has peaks of 17 at 2.5 eV and 6.6 at 7.8 eV.", "Light of 589 nm lies above the direct gap, so the index there is the real part of a complex one, which we haven't tested and which can change fast with the wavelength. The mean index doesn't rise from 656 nm to 486, where it is 4.17 and 3.65, so it has no Abbe number.", "Sunlight (AM1.5G) offers 64.3 mA/cm² above the band gap of 0.56 eV, of which a film 500 nm thick on a mirror, with no reflection at its front, absorbs 26.1 by direct transitions. With only the radiative loss of a perfect absorber with that gap, a film's efficiency would be 6.5%. With so indirect a gap a real film also absorbs with a phonon's help, as silicon does, and could be far more efficient.", "Spin–orbit coupling, which is left out, narrows the least direct gap by 0.32 eV, and may move the onsets by as much. A solar cell's efficiency could be far from this one.", "The onsets share the error of HSE06's gap. In our tests on 27 semiconductors to which it gave under 1 eV, HSE06 missed the measured gap by 0.2 eV on average.", "The remaining notes are on the crystal's structure and ground state.", "In r²SCAN+rVV10, a gap as narrow as this crystal's is often half the real one, or less."]}, "run_times": {"this_property": ["HSE06 single point with band energies (10 atoms, 63 k-points, bands at 2 k-points): 38 s on 16 vCPUs (AMD EPYC).", "r²SCAN+rVV10 single point with independent-particle optics (10 atoms, 5×5×5 k-mesh, 73 empty bands): 15 min on 4 vCPUs (AMD EPYC).", "r²SCAN+rVV10 single point with independent-particle optics (10 atoms, 5×5×5 k-mesh, 1 k-point for the optics, 37 empty bands): 16 s on 16 vCPUs (AMD EPYC).", "Together these used 75 vCPU-minutes."]}}